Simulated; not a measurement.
{"formula": "YScWO6", "space_group": "P-31c", "property": "dielectric response", "method": {"name": "r²SCAN perturbation theory, at 0 K", "program": "dft", "known_error": "In our tests against measurements, in r²SCAN, electronic permittivities under 5, in transition metals' compounds, were typically 10% off (4 crystals), and static ones from 20 to 40 were 16% off (20, mostly measured at room temperature)."}, "notes": ["The indices and the reflectance, at normal incidence, hold well below the gap and above the vibrations, and the polarisability is by Clausius and Mossotti's relation. A single permittivity is a mean over directions, and the single index and the reflectance follow from the mean electronic permittivity. The principal indices are listed lowest first, and the birefringence is their spread.", "Tensors have x along a and y in the plane of a and b, and a Born tensor is that of the atom at its site's listed position, with a row for each direction of the field.", "The listed frequencies are harmonic, at Γ and transverse, with each degenerate set given once. Stability away from Γ wasn't calculated.", "The values leave out spin–orbit coupling.", "The remaining notes are on the crystal's structure and ground state.", "In a wide-gap oxide of Ti, V, Nb, Ta, Mo or W, the gap in r²SCAN is typically 0 to 15% below the measured edge of absorption, by our tests.", "With spin–orbit coupling a gap in r²SCAN is usually too narrow, so it needn't be nearer the real one than the gap without."], "caution": "Some of these results are doubtful; see the notes after them.", "structure": {"cell": {"a": 5.259, "c": 9.581}, "sites": [["Y", "2b", 0, 0, 0], ["Sc", "2c", "1/3", "2/3", 0.25], ["W", "2d", "2/3", "1/3", 0.25], ["O", "12i", 0.0248, 0.3685, 0.6385]], "relaxed_in": "r²SCAN", "starting_structure": "a calculated one from the Alexandria database"}, "values": {"static_permittivity": 28.2, "electronic_permittivity": 4.48, "ionic_permittivity": 23.7, "refractive_index": 2.12, "principal_refractive_indices": [1.991, 2.178, 2.178], "birefringence": 0.187, "reflectance_below_the_gap": 0.128, "electronic_polarisability_Å3_per_formula_unit": 14.7, "static_permittivity_tensor": [[31.7, 0, 0], [0, 31.7, 0], [0, 0, 21.3]], "electronic_permittivity_tensor": [[4.74, 0, 0], [0, 4.74, 0], [0, 0, 3.96]], "born_charges_e": [{"site": "Y", "mean": 4.59, "tensor": [[4.34, -0.6, 0], [0.6, 4.34, 0], [0, 0, 5.08]]}, {"site": "Sc", "mean": 3.72, "tensor": [[4.58, 0, 0], [0, 4.58, 0], [0, 0, 2.0]]}, {"site": "W", "mean": 7.45, "tensor": [[8.19, 0, 0], [0, 8.19, 0], [0, 0, 5.99]]}, {"site": "O", "mean": -2.63, "tensor": [[-2.69, -0.84, -0.08], [-0.69, -3.02, -1.23], [-0.05, -1.27, -2.18]]}], "infrared_active_frequencies_cm-1": [104, 128, 149, 174, 194, 277, 280, 345, 387, 438, 461, 523, 567, 592], "permittivity_that_each_adds": [1.33, 4.12, 2.94, 3.3, 0.5, 6.68, 0.2, 0.14, 2.1, 0.45, 0.63, 0.88, 0.45, 0.03], "other_optical_frequencies_cm-1": [91, 100, 148, 227, 236, 288, 314, 336, 347, 377, 413, 450, 472, 581, 584, 590, 618, 739, 808, 811], "highest_polar_longitudinal_frequency_cm-1": 756}, "ground_state": {"method": "r²SCAN", "program": "dft", "energy_above_hull_meV_per_atom": 33, "magnetic_order": "none"}, "notes_on_the_results": {"notes": ["The k-mesh may be coarse for the vibrations. It wasn't refined further, since a small error in their forces would change the static permittivity by under 4%.", "Of the 23.7 that the ions add to the mean permittivity, 6.68 comes from the vibration at 277 cm⁻¹ (kinetic energy 67% O and 18% W), 4.12 from that at 128 cm⁻¹ (89% Y) and 3.30 from that at 174 cm⁻¹ (77% Y, 12% W and 10% O). The lowest vibration that adds 0.1 or more is at 104 cm⁻¹ (63% Sc and 30% W), and adds 1.33. The polar vibrations' mean frequency, weighted by what each adds and taken over inverse squares, is 179 cm⁻¹.", "The lowest optical vibration's kinetic energy is 76% W and 17% Sc, and the highest one's 100% O.", "The structure's symmetry forbids piezoelectricity."]}, "run_times": {"this_property": ["r²SCAN DFPT Γ-point phonons, permittivity and Born charges with their ground state (18 atoms, 48 k-points, further k-points of its own for the field's response): 40 s on 16 vCPUs (AMD EPYC)."]}}